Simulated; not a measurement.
{"formula": "LuH2", "space_group": "Fm-3m", "property": "sound speeds, the Debye temperature, and rough estimates of the thermal conductivity", "method": {"name": "Christoffel's equation for sound, starting from the crystal as relaxed in SCAN", "program": "VASP 6.6.1", "run_in": "SCAN", "by_quantity": ["Debye temperature, longitudinal speed of sound, transverse speed of sound: SCAN, from the elastic constants"], "in_general": "The elastic constants, from strained cells in the ground state's own method, give the speeds and the Debye temperature. Cahill's model gives the conductivity of a glass, and Slack's formula a rough one for the crystal, with no scattering calculated and the anharmonicity guessed from Poisson's ratio. In our test on 51 measured crystals, with r²SCAN's elastic constants, Slack's was typically off by a factor of 2.6, either way. The ground state's own program gives the stresses. Our own scripts fit the elastic constants to them, and apply the published formulas."}, "values": {"longitudinal_sound_speed_of_a_polycrystal_in_km/s": 4.5, "shear_sound_speed_of_a_polycrystal_in_km/s": 2.65, "Debye_mean_of_the_sound_speeds_in_km/s": 2.91, "highest_sound_speed_in_any_direction_in_km/s": 4.78, "lowest_sound_speed_in_any_direction_in_km/s": 2.2, "acoustic_impedance_of_a_polycrystal_in_MRayl": 43.1, "Debye_temperature_from_the_elastic_constants_in_K": 399, "least_lattice_thermal_conductivity_at_300_K_by_Cahill's_model_in_W/(m_K)": 1.04, "lattice_thermal_conductivity_at_300_K_by_Slack's_formula_in_W/(m_K)": null}, "structure": {"cell": {"a": 4.969}, "sites": [["Lu", "4a", 0, 0, 0], ["H", "8c", 0.25, 0.25, 0.25]], "relaxed_in": "SCAN", "starting_structure": "a measured one from the Crystallography Open Database"}, "notes_on_the_results": {"notes": ["Sound, from the elastic constants by VASP's SCAN: in a polycrystal 4.50 km/s lengthwise and 2.65 in shear, from a bulk modulus of 105 GPa, a shear modulus of 67.1 GPa and a density of 9.58 g/cm³. Its acoustic impedance is 43.1 MRayl.", "The three waves' speeds in km/s are 4.17, 3.00 and 3.00 along a. Over all directions they range from 2.20 to 4.78.", "Debye temperature: 399 K, from a mean speed of 2.91 km/s, which is over the single crystal's directions and weights the slowest waves most.", "Cahill's model gives 1.04 W/(m K) at 300 K for the conductivity that its lattice would have as a glass, which is roughly the least that it could have.", "In SCAN it is a metal, whose electrons carry and scatter heat, so Slack's estimate is left out."]}, "run_times": {"this_calculation": ["The learned potential PET-OMat, finite-difference Hessian to precondition DFT's relaxation, 2 runs (3 atoms): 10 to 11 s each on 4 vCPUs (Intel Xeon).", "VASP, SCAN relaxation in a fixed cell for the elastic constants, 2 runs (3 atoms, 21×21×21 k-mesh): 4.7 min (3 steps) and 5.5 min (2 steps) on 16 vCPUs (Intel Xeon).", "Together these used 2.7 vCPU-hours."]}}